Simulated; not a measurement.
{"material": "amorphous Ho₂O₃ on monolayer MoS₂", "family": "amorphous insulators on monolayer channels", "design": {"channel": "MoS2", "host": "Ho", "guest": null, "share": 0.3, "nitrogen": 0}, "what": "band alignment of amorphous Ho₂O₃ and monolayer MoS₂, as the mean of 16 stacks", "method": "A stack is periodic, with one perfect trigonal prismatic sheet of 12 formula units between the two faces of a film of the insulator. The film was melted and quenched alone by the learned potential PET-MAD, with every mass set to 25 u, and four hydrogens on each face, which extra anions balance (two H₂O in an oxide). Restraints kept it within 21 Å, the anions apart, and each hydrogen on an anion near its face. That potential, with D3's dispersion, laid the sheet on the film and set the stack's height. Then r²SCAN+rVV10 relaxed its atoms for up to about eight steps at Γ, and r²SCAN at one other k-point lined up the sheet and the film's middle by the potentials at their atoms. The insulator's edges are medians over 6 cells of the glass alone, which PET-MAD quenched and r²SCAN relaxed. They are from PBE0 with 1/ε∞ of exact exchange, in one snapshot of PET-MAD's zero-point and 300 K vibrations. The sheet is cut from the 2H crystal, as r²SCAN+rVV10 relaxes that. Its edges are the free sheet's in HSE06, each moved as spin–orbit coupling moves r²SCAN's. The code is our DFT code, but for the crystal, the spin–orbit shifts and the glass's ε∞, which are VASP's. The optical permittivity is from r²SCAN in VASP.", "check_against_measurements": {"summary": "This method failed its check, against 20 barriers for holes by photoemission on MoS₂ and WS₂ of one or more layers. A change of insulator was 1.31 eV off (root mean square), where 0.5 was allowed and predicting no change gives 1.28. The values were 1.0 eV off, and the worst, one each of TiO₂ and ZnO, 2.5 eV. Three changes of channel on silica were 0.95 eV off, against 0.57. Six conduction edges by internal photoemission were from 0.4 eV too low to 1.4 eV too high. These figures are from before hydrogen was tethered to the anions in the melt. The channel's gap, which the barrier for electrons subtracts, is unchecked, as are the density, the permittivity and the bonds.", "properties": {}}, "known_limit": "Where our DFT code holds a lanthanide's 4f shell in the core, it uses pslibrary's PAW files with an added f projector. That projector was set by agreement with VASP, so a repeat in VASP isn't wholly independent.", "caveats": ["The barriers rest on the dipoles of the film's faces, which the potential and the assumed amount of hydrogen set, and the standard errors leave that out. The potential feels no long-range field, and nothing keeps a film unpolarised. So a stack's barriers are for the film's middle, between faces whose own can differ by 2 eV. An insulator that is grown on a sheet may meet it quite differently, and its screening of the sheet's gap isn't included.", "A stack has a gap if r²SCAN gives it over 0.3 eV at its one k-point. The others are averaged in, and the mean is unsound if they are the majority.", "The learned potential treated Ho as Y. DFT has Ho with its 4f shell in the core, so the edges leave out any 4f levels.", "By our own rule, a cell is partly crystallised if its cations' strongest Bragg peak is over half a perfect crystal's. Glassy ones have 0.15 to 0.4 of it, and some lie between.", "The hybrid's gaps of these glasses can miss those of real films by about 2 eV either way. Silica's is 9.9 eV against a measured 8.9 (Afanas'ev and Stesmans, 2000).", "The quick quench leaves defects in some films, such as molecules of water, or silicon with under four anions."], "percent_of_stacks_with_a_gap": 100.0, "channel_gap_ev": 2.088, "values": {"electron_barrier_ev": 3.129, "hole_barrier_ev": 0.026, "insulator_gap_ev": 5.244, "density_g_cm3": 8.359, "optical_permittivity": 3.783}, "standard_errors_of_sampling": {"electron_barrier_ev": 0.104, "hole_barrier_ev": 0.095, "insulator_gap_ev": 0.078, "density_g_cm3": 0.037, "optical_permittivity": 0.019}, "standard_deviation_between_stacks_ev": 0.363, "with_the_glass_edges_from": {"r2scan": {"electron_barrier_ev": 2.497, "hole_barrier_ev": -0.978}, "hse06": {"electron_barrier_ev": 2.849, "hole_barrier_ev": -0.326}, "dielectric_dependent_pbe0_at_rest": {"electron_barrier_ev": 3.237, "hole_barrier_ev": 0.142}}, "partly_crystallised_but_counted_with_the_rest": {"stacks": "5 of 16", "cells_of_the_glass": "0 of 6"}, "estimate_for_four_sheets": {"how": "No such stack was calculated. Four free sheets' edges are placed by the potentials at their outermost sheet's atoms, in the monolayer's line-up. They are from a 6×6 k-mesh, which can widen the gap by about 0.1 eV.", "electron_barrier_ev": 3.137, "hole_barrier_ev": 0.566, "channel_gap_ev": 1.541}, "definitions": "The barrier for holes is the channel's valence edge less the insulator's, and that for electrons is the insulator's conduction edge less the channel's. By our own rule, the glass's valence edge passes over one filled level for every 20 anions, which in oxides usually puts it 0.2 to 0.7 eV under the highest, and with nitrogen can put it further. Its conduction edge passes over up to as many empty levels that are spread over fewer than ten atoms.", "run_times": ["r²SCAN and HSE06 on the channel in our DFT code, 2 runs (3 to 12 atoms): 8 to 30 s each on 16 vCPUs (AMD EPYC, Intel Xeon).", "melt, quench and vibrations of the glass with PET-MAD, 6 runs (95 atoms): 888 to 1,069 s each on 4 vCPUs (Intel Xeon).", "r²SCAN relaxation of the glass in our DFT code, 6 runs (95 atoms): 86 to 418 s each on 16 vCPUs (AMD EPYC).", "levels of the glass in our DFT code, once with HSE06 and twice with dielectric-dependent PBE0, 6 runs (95 atoms): 182 to 625 s each on 16 vCPUs (AMD EPYC, Intel Xeon).", "melt and quench of the film with PET-MAD, 16 runs (117 atoms): 702 to 1,841 s each on 4 vCPUs (AMD EPYC, Intel Xeon).", "relaxation of the sheet on the film with PET-MAD and D3, 16 runs (153 atoms): 161 to 527 s each on 4 vCPUs (AMD EPYC, Intel Xeon).", "r²SCAN+rVV10 relaxation of the stack in our DFT code, 16 runs (153 atoms): 70 to 202 s each on 16 vCPUs (AMD EPYC, Intel Xeon)."]}